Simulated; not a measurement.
{"formula": "NaClF5", "space_group": "Cmcm", "property": "Bader charges", "method": {"name": "r²SCAN, with Bader's analysis of the density", "program": "our DFT code", "known_error": "In our tests on over 100 crystals, our DFT code's and VASP's mean charges of an element differed by 0.01 e in the median, and by about 0.3 e at most, in perchlorates, where our DFT code's match a calculation with all the electrons."}, "notes": ["A Bader charge is not an oxidation state: in a salt it's usually smaller, and in an alloy it also counts how the atoms share the space.", "Our own script averages the atoms' charges, and gives any maximum of the density on a bond between two like atoms of a non-metal or metalloid to those atoms.", "Electrons between the atoms, as in an electride, count as an atom's unless the density has a maximum there."], "caution": "The crystal's structure or ground state is in some doubt; see the notes after the results.", "structure": {"cell": {"a": 4.352, "b": 9.984, "c": 9.502}, "sites": [["Na", "4a", 0, 0, 0], ["Cl", "4c", 0, 0.3215, 0.25], ["F", "4c", 0, 0.8366, 0.25], ["F", "8f", 0, 0.1972, 0.1174], ["F", "8f", 0, 0.4482, 0.1174]], "relaxed_in": "r²SCAN", "starting_structure": "a calculated one from the Alexandria database"}, "values": {"mean_charges_e": {"Na": 0.93, "Cl": 1.58, "F": -0.5}, "mean_basin_volumes_Å3": {"Na": 9.2, "Cl": 9.6, "F": 16.2}}, "ground_state": {"method": "r²SCAN", "program": "our DFT code", "energy_above_hull_meV_per_atom": 108, "magnetic_order": "none"}, "notes_on_the_results": {"notes": ["The basins leave out 3% of the cell, where the density is under 0.001 electrons per bohr³.", "The remaining notes are on the crystal's structure and ground state.", "In our runs, under 1% of the halogen-rich crystals that began from a measured structure were metals without moments. So the real crystal may distort, split its valences or take moments, and have a gap, though HSE06 seldom opened one in such a metal's own structure."]}, "run_times": {"this_property": ["Our DFT code, r²SCAN single point with Bader charges (14 atoms, 432 k-points): 9 s on 16 vCPUs (Intel Xeon)."]}}